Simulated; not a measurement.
{"series": "A free film of a compound in the phase α-PbO₂-type (Pbcn) with (100) faces, 2 layers of cations thick, at its crystal's own lattice, bare", "what_changes": "the compound", "about": "These values are gathered from the members' own records, and the series may have further members that aren't given here. A pair of members is compared in the methods that have both. The methods disagree on it if two put it in opposite orders, each by more than any stated margin, and it's otherwise too close to tell if one is within that margin. Signs are counted likewise. A percentage is null where the mean size is within the margin. Agreement between methods doesn't show that they're right.", "quantities": [{"quantity": "the film's energy over the compound's usual crystal, in meV per cation", "methods_and_checks": ["Single points, in VASP unless another code is named, on r²SCAN+rVV10 structures that the learned potential PET-MAD searched, at 0 K with static nuclei. One-shot HSE06 is HSE06's energy and levels on r²SCAN+rVV10's orbitals, without self-consistency. r²SCAN+rVV10's bare surface energies, as means over Wulff shapes, against 17 measured on oxides, nearly all by calorimetry on powders: 28% off on average (our mark is 25%), and 7 are too large in size; the changes between them are 79% off (mark 50%), and 37 of 49 go the right way. This missed our marks. The measurements disagree too: monoclinic ZrO2 has 3.45 J/m² by its heat of solution (Radha et al., 2009), and 1.93 by that of adsorbing water (Drazin and Castro, 2015). r²SCAN+rVV10's shifts of the outer atoms, against 18 from diffraction on TiO2, Al2O3, MgO and ZnO: 64% off on average (our mark is 40%), and 12 are too large in size; 16 of 18 have the right sign. This missed our marks. A search with twice the effort, from another seed, found a lower form, by over 0.02 J/m², in 0 of 40 bare films that keep their phase. The largest gain was 0.00 J/m², or 0% of their mean surface energy. The records give the forms so found, but a film with no such start may have missed as much."], "members": [{"member": "TiO2", "note": "It narrowly fails our marks, and is counted as having left its phase, though it may only be a distorted form of that.", "r²SCAN+rVV10": 1307.5, "r²SCAN": 1126.6, "PBEsol": 981.3, "LDA": 1157.5, "one-shot HSE06": 970.3, "HSE06": 979.0}, {"member": "SnO2", "r²SCAN+rVV10": 1951.0, "r²SCAN": 1764.0, "PBEsol": 1566.7, "LDA": 1768.7, "one-shot HSE06": 1656.3, "HSE06": 1641.9}, {"member": "GeO2", "note": "It narrowly fails our marks, and is counted as having left its phase, though it may only be a distorted form of that.", "r²SCAN+rVV10": 1584.5, "r²SCAN": 1388.3, "PBEsol": 1233.2, "LDA": 1444.4, "one-shot HSE06": 1230.9, "HSE06": 1225.1}], "agreement": {"margin": 3.0, "all methods": {"on_each_member's_sign": {"agree": 3, "disagree": 0}, "on_each_pair's_order": {"agree": 3, "disagree": 0}}, "r²SCAN against r²SCAN+rVV10": {"on_each_member's_sign": {"agree": 3, "disagree": 0}, "on_each_pair's_order": {"agree": 3, "disagree": 0}, "mean_difference": -188.0, "mean_absolute_difference_as_percent_of_the_mean_size": 11.6, "mean_absolute_difference_in_changes_between_members_as_percent_of_their_mean_size": 2.4}, "PBEsol against r²SCAN+rVV10": {"on_each_member's_sign": {"agree": 3, "disagree": 0}, "on_each_pair's_order": {"agree": 3, "disagree": 0}, "mean_difference": -354.0, "mean_absolute_difference_as_percent_of_the_mean_size": 21.9, "mean_absolute_difference_in_changes_between_members_as_percent_of_their_mean_size": 9.0}, "LDA against r²SCAN+rVV10": {"on_each_member's_sign": {"agree": 3, "disagree": 0}, "on_each_pair's_order": {"agree": 3, "disagree": 0}, "mean_difference": -157.0, "mean_absolute_difference_as_percent_of_the_mean_size": 9.8, "mean_absolute_difference_in_changes_between_members_as_percent_of_their_mean_size": 6.6}, "one-shot HSE06 against r²SCAN+rVV10": {"on_each_member's_sign": {"agree": 3, "disagree": 0}, "on_each_pair's_order": {"agree": 3, "disagree": 0}, "mean_difference": -328.0, "mean_absolute_difference_as_percent_of_the_mean_size": 20.3, "mean_absolute_difference_in_changes_between_members_as_percent_of_their_mean_size": 9.2}, "HSE06 against r²SCAN+rVV10": {"on_each_member's_sign": {"agree": 3, "disagree": 0}, "on_each_pair's_order": {"agree": 3, "disagree": 0}, "mean_difference": -332.0, "mean_absolute_difference_as_percent_of_the_mean_size": 20.6, "mean_absolute_difference_in_changes_between_members_as_percent_of_their_mean_size": 7.8}}}, {"quantity": "the film's gap, in eV", "methods_and_checks": ["Single points, in VASP unless another code is named, on r²SCAN+rVV10 structures that the learned potential PET-MAD searched, at 0 K with static nuclei. One-shot HSE06 is HSE06's energy and levels on r²SCAN+rVV10's orbitals, without self-consistency. The crystals' ionisation energies in HSE06, one-shot or self-consistent, against 9 from photoemission on oxides and GaN: 7% off on average (our mark is 10%), and 3 are too large in size; the changes between them are 71% off (mark 50%), and 24 of 27 go the right way. This missed our marks. A search with twice the effort, from another seed, found a lower form, by over 0.02 J/m², in 0 of 40 bare films that keep their phase. The largest gain was 0.00 J/m², or 0% of their mean surface energy. The records give the forms so found, but a film with no such start may have missed as much. One-shot gaps are wider than self-consistent ones by 10% in TiO2, 32% in CeO2, and within 5% of them in our other compounds that had both."], "members": [{"member": "TiO2", "note": "It narrowly fails our marks, and is counted as having left its phase, though it may only be a distorted form of that.", "r²SCAN+rVV10": 3.56, "one-shot HSE06": 5.13, "HSE06": 4.77}, {"member": "SnO2", "r²SCAN+rVV10": 1.89, "one-shot HSE06": 2.94, "HSE06": 2.91}, {"member": "GeO2", "note": "It narrowly fails our marks, and is counted as having left its phase, though it may only be a distorted form of that.", "r²SCAN+rVV10": 2.74, "one-shot HSE06": 3.96, "HSE06": 3.95}], "agreement": {"margin": 0.05, "all methods": {"on_each_member's_sign": {"agree": 3, "disagree": 0}, "on_each_pair's_order": {"agree": 3, "disagree": 0}}, "one-shot HSE06 against r²SCAN+rVV10": {"on_each_member's_sign": {"agree": 3, "disagree": 0}, "on_each_pair's_order": {"agree": 3, "disagree": 0}, "mean_difference": 1.28, "mean_absolute_difference_as_percent_of_the_mean_size": 46.9, "mean_absolute_difference_in_changes_between_members_as_percent_of_their_mean_size": 31.1}, "HSE06 against r²SCAN+rVV10": {"on_each_member's_sign": {"agree": 3, "disagree": 0}, "on_each_pair's_order": {"agree": 3, "disagree": 0}, "mean_difference": 1.15, "mean_absolute_difference_as_percent_of_the_mean_size": 42.0, "mean_absolute_difference_in_changes_between_members_as_percent_of_their_mean_size": 11.4}}}]}